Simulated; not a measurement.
{"formula": "FeNiCuGe2", "space_group": "Pmma", "property": "magnetic ground state among collinear orders", "method": {"name": "r²SCAN", "program": "dft", "known_error": "On metals of V to Ni other than oxides and halides in our tests, it told rightly whether a magnet has a net moment or is an antiferromagnet in 82 of 96, made strong magnets' net moments 14% too large on average, and gave moments to 13 of 22 that have no magnetic order. Its competing phases and elements may have used any of our builds. Put on one zero, their energies agreed within 0.13 meV per atom in nine of ten, but about one magnetic run in fifty ended in another state."}, "notes": ["The moments are spins alone, and a site's is that within a sphere whose radius is about 0.4 of its atom's shortest bond.", "A label such as Ge1 counts that element's sites, in the structure's order.", "r²SCAN puts the magnetic metals Cr, Fe and Co too low in energy beside many of their compounds, so one that has been made can seem unstable, most of all where that element is among its competing phases.", "Plain r²SCAN's moments in the antiferromagnetic metals that we tested were about right where the measured ones are large, but 1 to 2 μB too high where those are about 2 μB or less. Plain r²SCAN also gives moments, small or large, to many metals that have no magnetic order."], "caution": "Some of these results are doubtful; see the notes after them.", "values": {"magnetic_order": "antiferromagnetic", "kind_of_order_is_decided_in_this_method": true, "net_moment_μB_per_formula_unit": 0.0, "site_moments_μB": {"Fe": [2.21, -2.21], "Ni": [0.09, -0.09], "Ge1": [0.04, -0.04]}, "list_of_orders": [{"order": "the ground state's order (spins opposed in none of the Fe–Fe pairs at 2.49 Å, all at 3.88 Å and none at 6.75 Å)", "energy_meV_per_magnetic_atom": -68}, {"order": "spins opposed in none of the Fe–Fe pairs at 2.49 Å, all at 3.88 Å and all at 6.75 Å", "energy_meV_per_magnetic_atom": -62}, {"order": "parallel spins", "energy_meV_per_magnetic_atom": 0}, {"order": "spins opposed in none of the Fe–Fe pairs at 2.49 Å, none at 3.88 Å and all at 6.75 Å", "energy_meV_per_magnetic_atom": 11.9}, {"order": "spins opposed in all of the Fe–Fe pairs at 2.49 Å, all at 3.88 Å and none at 6.75 Å", "energy_meV_per_magnetic_atom": 177}]}, "structure": {"cell": {"a": 4.996, "b": 3.875, "c": 6.78}, "sites": [["Fe", "2a", 0, 0, 0], ["Ni", "2e", 0.25, 0, 0.3391], ["Cu", "2d", 0, 0.5, 0.5], ["Ge", "2e", 0.25, 0, 0.6882], ["Ge", "2f", 0.25, 0.5, 0.1283]], "relaxed_in": "r²SCAN", "starting_structure": "a calculated one, made by putting other elements into a structure from the Materials Project or the Crystallography Open Database and relaxing it with the learned potential PET-OMat"}, "ground_state": {"method": "r²SCAN", "program": "dft", "energy_above_hull_meV_per_atom": 40}, "notes_on_the_results": {"notes": ["By their coarse meshes of k-points, the list's energies can be several meV off.", "Spins are parallel out to 2.50 Å, and opposed in all of the Fe–Fe pairs at 3.87 Å and in all at 4.61 Å. The spins form alternating (010) layers, 3.9 Å apart.", "This is the lowest state found from 18 collinear starts. The list's distances and energies, per Fe, are from rougher runs with fewer k-points, on the structure relaxed from parallel spins. With the two compared states relaxed and with the full k-points, this state lies 69 meV per Fe below parallel spins. The list leaves out further states, from +42 up."]}}